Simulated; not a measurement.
{"material": "amorphous HfO₂", "defect": "Cr in place of Hf", "method": "These results are calculated by density functional theory, in the hybrid HSE06 unless a key names another functional. The film is modelled by 6 periodic cells, with no surface, which were chosen from 12 for a low energy and a wide gap. First the learned potential PET-MAD-S 1.6 quenched them from the melt at about 70 K/ps, with springs to keep hot anions from pairing. r²SCAN then aged each by keeping whichever of over 100 local disturbances lowered it, and r²SCAN+rVV10 relaxed it to zero stress. Plain r²SCAN then relaxed its atoms once more. Each site is a random Hf atom of a cell. The film only relaxes about the defect, and isn't melted or annealed with it, so an impurity that was there during growth may be bonded otherwise. Our plane-wave PAW DFT code relaxed each charge at fixed volume and spin, first in r²SCAN (500 eV) from distorted starts and from the neighbouring charges' structures, and then in HSE06 (450 eV) from the best of those, and at some sites also from the bond that two holes make in the cell with nothing added, at Γ. Spin–orbit coupling and zero-point motion are left out. Charged cells have Kumagai and Oba's correction, and vertical levels that of Gake et al., both in our own code, with the film's dielectric constants from perturbation theory in r²SCAN, at Γ in one to three of its cells. A carrier that is trapped away from the defect gets a point charge of its own, even in a neutral cell. Where such a neutral has one pair and no spin, the defect's point charge is shifted by the dipole of the ions' moves. With a distant carrier the correction is rough, and can be off by more than the error stated below.", "known_error": "In our tests, mostly on vacancies, H and main-group guests in oxides and nitrides, a site's thermodynamic level in HSE06 moved by 0.05 eV in VASP at the same structures (root mean square), by 0.2 in a cell four times as large, and by 0.2 with 60% more starts, which moved a mean of six sites by 0.1. Most hardly moved, and a few by 1 eV or more. Those starts moved HSE06's vertical levels by 0.4 eV, and formation energies in both HSE06 and r²SCAN by 0.2, apart from two sites in Si₃N₄. Where we compared them, HSE06's gaps of such cells lay from about 1.5 eV under measured ones (SiO₂ and AlN) to about 1 over (Nb₂O₅), so whether a level near an edge is in a real film's gap isn't settled.", "check_against_measurements": "In HSE06, eleven vertical levels in amorphous oxides were 0.9 eV from measured absorption, photoemission and detrapping energies (root mean square), which misses our bar of 0.6, though an absorption also has the attraction that these leave out. The error in a change was 1.2 eV, against 2.1 for predicting none. HSE06's thermodynamic levels in two silicate glasses failed against redox potentials in melts: under 80% of pairs were in order, and changes were worse than predicting none. A melt compensates each charge and these cells don't, and the errors follow the defect's charge, by about 1 eV for each unit.", "definitions": "A level is the Fermi level at which two relaxed charges are equal in energy, whatever barrier lies between them. A vertical level keeps the atoms of its first charge, and has no attraction between electron and hole. Each method's edges are its own highest filled and lowest empty levels of the same cell with nothing added. They can be tail states, and they and the film's own traps can lie on the miscoordinated atoms that a fast quench leaves. U is the level at which a charge gains an electron less that at which it loses one. It is given only at sites where every carrier is on or beside the defect, and the spin on the Cr changes in both steps with no bond between anions made or broken, so its mean needn't be the difference of the mean levels. A carrier counts as spread if under about half of it lies in a sphere of 15 atoms' volume. So small a cell can't hold a shallow, hydrogen-like state. A state with no unpaired electron is spin-restricted. Some vertical levels' final states were also tried with two unpaired electrons, of parallel or opposed spins, and the lowest that is on or beside the defect counts. Each method has its own state of each charge, which is the lowest that it found before any correction, except that one with a spread carrier has to be 0.7 eV lower to count, and one with a carrier trapped elsewhere 0.5 eV. Charges that weren't tried can be lower, as the film itself can trap further carriers. A bond is any contact within 0.45 Å of the covalent radii's sum that no third atom bridges at over 80°. But two cations, or two anions, that have two N or O neighbours in common count as bonded only if they share a filled orbital near the gap. Formation energies have the Fermi level at the method's own valence edge, and exchange atoms with bcc Cr and hcp Hf. They leave out what the glass itself gained, where undoing the defect shows a gain. If the Cr held all the change, its formal valence would be the charge plus 4.", "charges_tried": ["+2", "+1", "0", "−1", "−2"], "sites": 6, "levels": [{"charges": "+2/+1", "above_valence_edge_in_hse06_ev": null, "below_conduction_edge_in_hse06_ev": null, "above_valence_edge_by_site_in_hse06_ev": [null, 1.03, 1.59, null, 0.79, 1.52], "above_valence_edge_where_all_carriers_are_on_or_beside_the_defect_in_hse06_ev": null, "above_valence_edge_in_r2scan_ev": null, "notes_on_hse06": ["At 2 of the 6 sites there is no value, as at charge +1 two holes may do better in the bond that they make in the cell with nothing added, which the search didn't settle.", "At 1 of the 6 sites a carrier lies mainly on the film's atoms beyond the defect's first neighbours at charge +2, in a trap that the film has anyway or that the defect made."]}, {"charges": "+1/0", "above_valence_edge_in_hse06_ev": null, "below_conduction_edge_in_hse06_ev": null, "above_valence_edge_by_site_in_hse06_ev": [null, 1.05, 1.3, null, 2.04, 1.41], "above_valence_edge_in_r2scan_ev": null, "notes_on_hse06": ["At 2 of the 6 sites there is no value, as at charge +1 two holes may do better in the bond that they make in the cell with nothing added, which the search didn't settle."]}, {"charges": "0/−1", "above_valence_edge_in_hse06_ev": {"mean": 2.0, "standard_deviation": 0.19, "sites": 6}, "below_conduction_edge_in_hse06_ev": {"mean": 3.62, "standard_deviation": 0.29, "sites": 6}, "above_valence_edge_by_site_in_hse06_ev": [1.81, 2.09, 1.79, 2.29, 1.92, 2.08], "above_valence_edge_in_r2scan_ev": {"mean": 1.58, "standard_deviation": 0.21, "sites": 6}}, {"charges": "−1/−2", "above_valence_edge_in_hse06_ev": {"mean": 3.85, "standard_deviation": 0.14, "sites": 6}, "below_conduction_edge_in_hse06_ev": {"mean": 1.77, "standard_deviation": 0.2, "sites": 6}, "above_valence_edge_by_site_in_hse06_ev": [3.82, 3.86, 3.95, 4.05, 3.67, 3.75], "above_valence_edge_in_r2scan_ev": {"mean": 3.35, "standard_deviation": 0.13, "sites": 6}}, {"charges": "+2/0", "above_valence_edge_in_hse06_ev": {"mean": 1.42, "standard_deviation": 0.23, "sites": 6}, "below_conduction_edge_in_hse06_ev": {"mean": 4.19, "standard_deviation": 0.19, "sites": 6}, "above_valence_edge_by_site_in_hse06_ev": [1.77, 1.04, 1.44, 1.41, 1.41, 1.46], "above_valence_edge_where_all_carriers_are_on_or_beside_the_defect_in_hse06_ev": {"mean": 1.33, "standard_deviation": 0.19, "sites": 4}, "above_valence_edge_in_r2scan_ev": {"mean": 0.75, "standard_deviation": 0.23, "sites": 6}, "notes_on_hse06": ["At 2 of the 6 sites a carrier lies mainly on the film's atoms beyond the defect's first neighbours at charge +2, in a trap that the film has anyway or that the defect made."]}, {"charges": "+1/−1", "above_valence_edge_in_hse06_ev": null, "below_conduction_edge_in_hse06_ev": null, "above_valence_edge_by_site_in_hse06_ev": [null, 1.57, 1.54, null, 1.98, 1.74], "above_valence_edge_in_r2scan_ev": null, "notes_on_hse06": ["At 2 of the 6 sites there is no value, as at charge +1 two holes may do better in the bond that they make in the cell with nothing added, which the search didn't settle."]}], "vertical_levels": [{"from_charge": "+2", "to_charge": "+1", "above_valence_edge_in_hse06_ev": {"mean": 2.86, "standard_deviation": 0.67, "sites": 4}, "below_conduction_edge_in_hse06_ev": {"mean": 2.76, "standard_deviation": 0.73, "sites": 4}, "above_valence_edge_by_site_in_hse06_ev": [null, 2.73, 2.91, 3.71, 2.08, null], "notes_on_hse06": ["At 2 of the 6 sites there is no value, as a carrier lay away from the defect, the orbital nearest the gap wasn't the defect's, the changed state wasn't found on it, a calculation failed, or a relaxed state is in doubt. Any mean leaves such sites out."]}, {"from_charge": "+1", "to_charge": "0", "above_valence_edge_in_hse06_ev": null, "below_conduction_edge_in_hse06_ev": null, "above_valence_edge_by_site_in_hse06_ev": [null, 2.44, 2.98, null, 3.23, 2.75], "notes_on_hse06": ["At 2 of the 6 sites there is no value, as a carrier lay away from the defect, the orbital nearest the gap wasn't the defect's, the changed state wasn't found on it, a calculation failed, or a relaxed state is in doubt. Any mean leaves such sites out."]}, {"from_charge": "0", "to_charge": "+1", "above_valence_edge_in_hse06_ev": {"mean": 0.15, "standard_deviation": 0.36, "sites": 6}, "below_conduction_edge_in_hse06_ev": {"mean": 5.46, "standard_deviation": 0.33, "sites": 6}, "above_valence_edge_by_site_in_hse06_ev": [0.14, -0.11, -0.09, -0.06, 0.85, 0.18], "notes_on_hse06": ["At 3 of the 6 sites it lies within the valence band."]}, {"from_charge": "0", "to_charge": "−1", "above_valence_edge_in_hse06_ev": {"mean": 3.88, "standard_deviation": 0.7, "sites": 6}, "below_conduction_edge_in_hse06_ev": {"mean": 1.74, "standard_deviation": 0.66, "sites": 6}, "above_valence_edge_by_site_in_hse06_ev": [3.33, 3.22, 3.69, 4.37, 5.05, 3.63]}, {"from_charge": "−1", "to_charge": "0", "above_valence_edge_in_hse06_ev": {"mean": 0.54, "standard_deviation": 0.17, "sites": 6}, "below_conduction_edge_in_hse06_ev": {"mean": 5.07, "standard_deviation": 0.25, "sites": 6}, "above_valence_edge_by_site_in_hse06_ev": [0.57, 0.53, 0.43, 0.66, 0.28, 0.78]}, {"from_charge": "−1", "to_charge": "−2", "above_valence_edge_in_hse06_ev": {"mean": 5.46, "standard_deviation": 0.36, "sites": 6}, "below_conduction_edge_in_hse06_ev": {"mean": 0.16, "standard_deviation": 0.34, "sites": 6}, "above_valence_edge_by_site_in_hse06_ev": [5.08, 5.31, 5.88, 5.81, 5.6, 5.06], "notes_on_hse06": ["At 2 of the 6 sites it lies within the conduction band."]}, {"from_charge": "−2", "to_charge": "−1", "above_valence_edge_in_hse06_ev": {"mean": 2.17, "standard_deviation": 0.35, "sites": 6}, "below_conduction_edge_in_hse06_ev": {"mean": 3.45, "standard_deviation": 0.43, "sites": 6}, "above_valence_edge_by_site_in_hse06_ev": [2.46, 2.53, 1.67, 1.86, 2.12, 2.36]}], "u_by_charge_in_hse06_ev": {"+1": {"mean": 1.25, "sites": 1}, "0": null, "−1": {"mean": 1.85, "standard_deviation": 0.19, "sites": 6}}, "states_in_hse06": [{"charge": "+2", "sites_by_where_its_carriers_lie": {"on or beside the defect": 4, "some trapped elsewhere in the film": 2}, "sites_where_it_is_the_lowest_of_the_charges_tried_somewhere_in_the_gap": 4, "sites_where_the_lowest_charge_is_unknown_as_one_has_no_energy": 2, "sites_by_unpaired_electrons": {"2": 5, "0": 1}, "sites_by_element_with_most_spin": {"Cr": 5}, "sites_with_a_new_bond_between_anions": {"O–O": 5}, "the_guests_spin_and_bonds_are_of": "the 4 of these sites with no carrier elsewhere", "spin_on_the_added_Cr_where_the_state_has_unpaired_electrons": {"mean": 1.94, "standard_deviation": 0.03, "sites": 3}, "bonds_of_the_added_Cr": {"O": {"mean_number": 5.5, "mean_length_angstrom": 1.88}}, "formation_energy_in_r2scan_ev": {"mean": 3.93, "standard_deviation": 0.5, "sites": 6}}, {"charge": "+1", "sites_by_where_its_carriers_lie": null, "sites_where_it_is_the_lowest_of_the_charges_tried_somewhere_in_the_gap": 2, "sites_where_the_lowest_charge_is_unknown_as_one_has_no_energy": 2, "sites_by_unpaired_electrons": null, "sites_by_element_with_most_spin": null, "spin_on_the_added_Cr_where_the_state_has_unpaired_electrons": null, "bonds_of_the_added_Cr": null, "formation_energy_in_r2scan_ev": null}, {"charge": "0", "sites_by_where_its_carriers_lie": {"on or beside the defect": 6}, "sites_where_it_is_the_lowest_of_the_charges_tried_somewhere_in_the_gap": 3, "sites_where_the_lowest_charge_is_unknown_as_one_has_no_energy": 2, "sites_by_unpaired_electrons": {"2": 6}, "sites_by_element_with_most_spin": {"Cr": 6}, "spin_on_the_added_Cr_where_the_state_has_unpaired_electrons": {"mean": 1.95, "standard_deviation": 0.04, "sites": 6}, "bonds_of_the_added_Cr": {"O": {"mean_number": 5.3, "mean_length_angstrom": 1.91}}, "formation_energy_in_r2scan_ev": {"mean": 5.44, "standard_deviation": 0.29, "sites": 6}}, {"charge": "−1", "sites_by_where_its_carriers_lie": {"on or beside the defect": 6}, "sites_where_it_is_the_lowest_of_the_charges_tried_somewhere_in_the_gap": 4, "sites_where_the_lowest_charge_is_unknown_as_one_has_no_energy": 2, "sites_by_unpaired_electrons": {"3": 6}, "sites_by_element_with_most_spin": {"Cr": 6}, "spin_on_the_added_Cr_where_the_state_has_unpaired_electrons": {"mean": 2.82, "standard_deviation": 0.02, "sites": 6}, "bonds_of_the_added_Cr": {"O": {"mean_number": 5.7, "mean_length_angstrom": 2.02}}, "formation_energy_in_r2scan_ev": {"mean": 7.02, "standard_deviation": 0.23, "sites": 6}}, {"charge": "−2", "sites_by_where_its_carriers_lie": {"on or beside the defect": 6}, "sites_where_it_is_the_lowest_of_the_charges_tried_somewhere_in_the_gap": 4, "sites_where_the_lowest_charge_is_unknown_as_one_has_no_energy": 2, "sites_by_unpaired_electrons": {"4": 6}, "sites_by_element_with_most_spin": {"Cr": 6}, "spin_on_the_added_Cr_where_the_state_has_unpaired_electrons": {"mean": 3.68, "standard_deviation": 0.04, "sites": 6}, "bonds_of_the_added_Cr": {"O": {"mean_number": 4.5, "mean_length_angstrom": 2.05}}, "formation_energy_in_r2scan_ev": {"mean": 10.37, "standard_deviation": 0.34, "sites": 6}}], "film": {"cells": 6, "atoms_in_a_cell": {"Hf": 36, "O": 72}, "atoms_of_all_its_cells_by_number_of_bonds_in_r2scan": {"Hf": {"5": 4, "6": 77, "7": 113, "8": 20, "9": 2}, "O": {"2": 9, "3": 265, "4": 152, "5": 6}}, "density_in_r2scan_rvv10_g_per_cm3": 9.64, "static_dielectric_constant_in_r2scan": 19.14, "electronic_dielectric_constant_in_r2scan": 4.52, "gap_in_hse06_ev": 5.62, "gap_in_r2scan_ev": 4.49, "cells_found_to_trap_one_hole_stably_with_nothing_added_in_hse06": "6 of 6", "level_of_that_hole_above_valence_edge_in_hse06_ev": {"mean": 1.0, "standard_deviation": 0.14, "sites": 6}, "cells_found_to_trap_one_electron_stably_with_nothing_added_in_hse06": "5 of 5", "level_of_that_electron_above_valence_edge_in_hse06_ev": {"mean": 5.04, "standard_deviation": 0.13, "sites": 5}}, "run_times": ["a batch of r²SCAN relaxations in our DFT code, 150 runs (108 atoms): 16 to 998 s each on 16 vCPUs (AMD EPYC).", "a batch of HSE06 relaxations in our DFT code, 47 runs (108 atoms): 60 to 826 s each on 16 vCPUs (AMD EPYC, Intel Xeon).", "a batch of HSE06 single points in our DFT code, 6 runs (108 atoms): 1,107 to 1,434 s each on 16 vCPUs (AMD EPYC).", "a further r²SCAN relaxation in our DFT code, 4 runs (108 atoms): 250 to 452 s each on 8 vCPUs (Intel Xeon).", "a further HSE06 relaxation in our DFT code, 6 runs (108 atoms): 515 to 1,098 s each on 16 vCPUs (Intel Xeon).", "a further r²SCAN relaxation in our DFT code, 3 runs (108 atoms): 65 to 233 s each on 16 vCPUs (Intel Xeon).", "a further HSE06 single point in our DFT code, 2 runs (108 atoms): 594 to 875 s each on 8 vCPUs (Intel Xeon).", "a further r²SCAN relaxation in our DFT code, 4 runs (108 atoms): 339 to 471 s each on 4 vCPUs (Intel Xeon)."]}